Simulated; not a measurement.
{"formula": "Hf6FeSn2", "space_group": "P-62m", "property": "orbital make-up of the electronic states", "method": {"name": "r²SCAN, with Löwdin's projections of the states", "program": "our DFT code", "known_error": "In our tests on 61 crystals, our DFT code and VASP agreed within 0.05 eV on a centre and 1 point on a share nine times in ten, but another choice of orbitals often changes a share by 10 to 60% of itself, and typically moves a centre by 0.1 eV, or by 0.3 for an early metal's d and 0.7 for a metal's p."}, "notes": ["Our DFT code projects the states on free atoms' orbitals, made orthogonal by Löwdin's method, and our own script averages over energy, so counts and shares are approximate.", "A shell's centre is the mean energy of the middle 80% of its filled states, over all its element's atoms, and its marks are the means around their 10% and 90% points. Its count includes its share of the bonds, so a formally empty shell has one too.", "Energies are from the Fermi level, and states are counted down to −12 eV, or −17 for Hf 5d, Sn 5s and Sn 5p. A shell may have gaps between its marks, so its centre is a mean and needn't be a level. Weight in a distant band can pull a mark far out, and the centre too.", "Densities of states are of both spins, and are converged to about 5%, except beside narrow peaks and in dips. Those at the Fermi level are averaged over about 0.1 eV, so beside a steep edge they take in its tail.", "The rest of the states lies in shells that aren't named, such as most elements' outer s, or in no orbital, as between the atoms. Most metals' empty p shells aren't projected on, so their neighbours' counts and shares take in part of that weight.", "These states are calculated without spin–orbit coupling, which would split Hf 5d and Sn 5p.", "The remaining notes are on the crystal's structure and ground state.", "r²SCAN can give a metal moments that are too large, or that the real one lacks, and can choose the wrong order."], "caution": "The crystal's structure or ground state is in some doubt; see the notes after the results.", "structure": {"cell": {"a": 7.934, "c": 3.411}, "sites": [["Hf", "3f", 0.3869, 0, 0], ["Hf", "3g", 0.757, 0, 0.5], ["Fe", "1a", 0, 0, 0], ["Sn", "2d", "1/3", "2/3", 0.5]], "relaxed_in": "r²SCAN", "starting_structure": "a calculated one from the Open Quantum Materials Database"}, "values": {"filled_shells": {"Hf 5d": {"electrons_per_atom": 3.1, "centre_eV": -1.76, "lower_mark_eV": -4.5, "upper_mark_eV": -0.3}, "Fe 3d": {"electrons_per_atom": 6.8, "centre_eV": -2.03, "lower_mark_eV": -3.0, "upper_mark_eV": -0.7}, "Sn 5s": {"electrons_per_atom": 1.3, "centre_eV": -8.12, "lower_mark_eV": -9.5, "upper_mark_eV": -4.3}, "Sn 5p": {"electrons_per_atom": 3.0, "centre_eV": -3.08, "lower_mark_eV": -5.5, "upper_mark_eV": -1.2}}, "states_at_the_fermi_level_per_eV_per_atom": 0.73, "mean_states_per_eV_per_atom_in_ranges_from_the_fermi_level": {"−1.5 to 0 eV": 0.95, "−0.3 to 0 eV": 0.86, "0 to 0.3 eV": 0.67, "0 to 1.5 eV": 0.67}, "shares_at_the_fermi_level_percent": {"Hf 5d": 74, "Fe 3d": 13, "Sn 5p": 5, "the rest": 8}, "states_at_the_fermi_level_per_eV_per_atom_of_its_element": {"Hf 5d": 0.81, "Fe 3d": 0.86, "Sn 5s": 0.011, "Sn 5p": 0.16}}, "ground_state": {"method": "r²SCAN", "program": "our DFT code", "energy_above_hull_meV_per_atom": 0, "magnetic_order": "ferromagnetic", "kind_of_order_is_decided_in_this_method": false}, "notes_on_the_results": {"notes": ["Within 1.5 eV of the Fermi level the density of states, per eV and atom and averaged over about 0.1 eV, is highest (1.11) at −0.85 eV. Within 1.5 eV of the Fermi level it is lowest (0.56) at +0.50 eV.", "The remaining notes are on the crystal's structure and ground state.", "The magnetic order is undecided, since the lowest states are too close to rank with confidence."]}, "run_times": {"this_property": ["Our DFT code, r²SCAN single point with density of states (9 atoms, 250 k-points, 1,900-point k-mesh for the density of states, spin-polarised): 85 s on 16 vCPUs (AMD EPYC)."]}}